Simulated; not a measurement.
{"formula": "K2NbI2Br4", "space_group": "C2/m", "property": "magnetic ground state among collinear orders", "method": {"name": "r²SCAN+rVV10", "program": "dft", "known_error": "On insulators without a U in our tests, it told rightly whether a magnet has a net moment or is an antiferromagnet in 124 of 135, missed measured ordered moments by 0.4 μB on average, and gave an order to 9 of 22 that really have none. Its competing phases and elements may have used any of our builds. Put on one zero, their energies agreed within 0.13 meV per atom in nine of ten, but about one magnetic run in fifty ended in another state."}, "notes": ["The moments are spins alone, and a site's is that within a sphere whose radius is about 0.4 of its atom's shortest bond. That holds only a third to three quarters of a 4d or 5d ion's spin.", "The values with spin–orbit coupling rest on a further run, with no atom moved and the spins started along c. All the others leave it out.", "Without a U, the gap in r²SCAN+rVV10 of a compound with moments on an open d shell can be several times too narrow."], "caution": "Some of these results are doubtful; see the notes after them.", "values": {"magnetic_order": "antiferromagnetic", "kind_of_order_is_decided_in_this_method": true, "net_moment_μB_per_formula_unit": 0.0, "site_moments_μB": {"Nb": [0.68, -0.68]}, "with_spin_orbit": {"sizes_of_spin_moments_μB": {"Nb": 0.68}}, "without_it_on_the_same_k_points": {"sizes_of_spin_moments_μB": {"Nb": 0.68}}, "list_of_orders": [{"order": "the ground state's order (spins opposed in 1/3 of the Nb–Nb pairs at 7.44 Å and all at 7.47 Å)", "energy_meV_per_magnetic_atom": -4.9}, {"order": "spins opposed in 2/3 of the Nb–Nb pairs at 7.44 Å and none at 7.47 Å", "energy_meV_per_magnetic_atom": -4.4}, {"order": "parallel spins", "energy_meV_per_magnetic_atom": 0}, {"order": "spins opposed in all of the Nb–Nb pairs at 7.44 Å and all at 7.47 Å", "energy_meV_per_magnetic_atom": 0.4}]}, "structure": {"cell": {"a": 9.954, "b": 11.053, "c": 7.465, "beta": 131.95}, "sites": [["K", "4g", 0, 0.2261, 0], ["Nb", "2c", 0, 0, 0.5], ["I", "4i", 0.297, 0, 0.9998], ["Br", "4h", 0, 0.2356, 0.5], ["Br", "4i", 0.213, 0, 0.4227]], "relaxed_in": "r²SCAN+rVV10", "starting_structure": "a calculated one, made by putting other elements into a structure from the Materials Project or the Crystallography Open Database and relaxing it with the learned potential PET-OMat"}, "ground_state": {"method": "r²SCAN+rVV10", "program": "dft", "energy_above_hull_meV_per_atom": 12}, "notes_on_the_results": {"notes": ["By their coarse meshes of k-points, the list's energies can be several meV off.", "Spins are opposed in 1/3 of the Nb–Nb pairs at 7.44 Å and in all at 7.47 Å. The spins form alternating (001) layers, 5.6 Å apart. With its spins parallel, the net moment is 1.00 μB per formula unit, which counts the spin outside the spheres too.", "This is the lowest state found from 11 collinear starts. The list's distances and energies, per Nb, are from rougher runs with fewer k-points, on the structure relaxed from parallel spins. With the full k-points, and relaxed only where that promised a gain, this state lies 4.8 meV per Nb below parallel spins. Relaxing this order promised next to no gain, so its structure is the one to which the parallel start relaxed. The list leaves out the state without moments, which lies at +356."]}}